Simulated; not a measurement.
{"formula": "YCuO2", "space_group": "P6_3/mmc", "property": "barrier to an ion's migration", "of": {"ion": "Cu", "charge": 1, "mechanism": "vacancy", "path": "the easiest"}, "method": {"name": "r²SCAN in a supercell, on paths from nudged elastic bands in the learned potential PET-MAD", "program": "The DFT code, with UPET 0.3.1 and ASE 3.30 for the paths", "known_error": ""}, "notes": ["The barrier is the least energy, above the lowest form of one isolated vacancy, at which the hops that were found join into an endless path. The energy to make the vacancy, its binding to other defects, and zero-point motion are left out.", "The supercell has 72 atoms and repeats every 10.6 Å, with the crystal's lattice held. The vacancy is made by removing Cu⁺, against a uniform background charge, so no polaron goes with it.", "The potential's own figures and the size corrections come from structures that the learned potential PET-MAD relaxed and DFT didn't. The potential was trained on r²SCAN, and has no notion of charge.", "Each energy has its own size correction, for the strain between the defect and its periodic copies, which the potential finds in a cell of 216 atoms.", "The search follows a limited number of forms and hops, and can miss a lower path.", "Fixed settings of the search for hops, unless a run says otherwise: BFGS relaxes the defect's forms to 0.015 eV/Å or for 150 steps, whichever comes first. Each hop is first relaxed halfway along, in up to 5 of the roomiest ways past the atoms in between. Only hops that may bear on a barrier, and a few more, get a band, by one of those ways. Another way gets one only if its middle lies below that band's top, so a lower way can be missed. A band starts with 5 to 9 images between its ends, and has springs of 1 eV/Å² and the improved tangent. FIRE moves it to 0.3 eV/Å or for 25 steps, and then, with its top image climbing and looser limits for the others, to 0.04 eV/Å or for 80 steps. A band that passes a resting place is split there. A top image that hasn't settled is then moved on its own, by BFGS. A hop is given up if its ends relax to other places, if over 0.12 eV/Å is left on its top image, or if an atom jumps over 2.2 Å between images. In a larger cell BFGS relaxes each form and saddle to 0.01 eV/Å or for 110 steps, with a saddle kept from moving along its unstable mode, or along its band if none is found. It counts as lost there if its fastest atom's distance to one of its 4 nearest neighbours changes by over 0.3 Å. Any band still running 120 minutes into the search is stopped, and so is any relaxation at 180 minutes.", "Fixed settings of the denser bands in PET-MAD: up to 12 hops that still have no saddle, and may decide the easiest path or the barrier that was asked for, get such bands from two starts, and keep the lower. Those have 7 to 35 images between their ends, whatever number the run has set, and springs of 5 eV/Å². FIRE moves them whole for up to 250 steps, and only then do their top images climb, by BFGS. They are given up 220 minutes into the search, and in this potential the search's other two limits on time are 180 minutes longer than usual.", "Fixed settings of DFT's correction of a hop: it takes up to 10 quasi-Newton steps, which start from the potential's force constants and move no atom over 0.2 Å. They end once the next is predicted to change the energy by under 0.02 eV, or 0.06 after the last that is allowed, and that change is added. A saddle whose first forces reach 0.15 eV/Å (rms) is also tested by a step off it, if any step is left.", "The remaining notes are on the crystal's structure and ground state.", "r²SCAN binds monovalent Cu in oxides too weakly against divalent Cu and the metal, by about 0.1 eV for each Cu atom in our test against measurement. So it makes Cu₂O unstable against CuO and Cu, though the real one is stable.", "r²SCAN puts Cu's and Ag's filled d levels too high, so such a compound's gap is typically 0.8 to 1.5 eV too narrow, and can close."], "caution": "Some of these results are doubtful; see the notes after them.", "values": {"barrier_eV": 1.54, "path_crosses_the_crystal": "in the ab plane", "hops_calculated_in_DFT": [{"between": "two Cu sites", "length_Å": 3.53, "direction": "along a", "saddle_above_the_lowest_form_eV": 1.54}], "neighbours_of_the_moving_ion": {"at_the_limiting_saddle": "2 O at 2.03 to 2.21 Å, 1 more O at 2.41 Å and 2 Y at 3.03 to 3.12 Å", "nearest_other_atom_there": "Cu at 3.03 Å", "nearest_O_there_had_they_not_moved": "2.43 to 2.65 Å", "nearest_O_when_it_is_on_its_lattice_site": "2 at 1.81 Å"}, "size_correction_in_the_barrier_eV": 0.07, "by_the_learned_potential_alone": {"barrier_eV": 1.56, "energies_along_the_limiting_hop_without_size_correction_eV": [0.0, 0.16, 0.85, 1.49, 1.47, 1.49, 0.87, 0.15, 0.0], "limiting_hop_bows_by_Å": 0.2}}, "structure": {"cell": {"a": 3.533, "c": 11.329}, "sites": [["Y", "2a", 0, 0, 0], ["Cu", "2c", "1/3", "2/3", 0.25], ["O", "4f", "1/3", "2/3", 0.0904]], "relaxed_in": "r²SCAN", "starting_structure": "a calculated one from the Materials Project"}, "ground_state": {"method": "r²SCAN", "program": "dft", "energy_above_hull_meV_per_atom": 20, "magnetic_order": "none"}, "notes_on_the_results": {"notes": ["For the vacancy, DFT's energy is that of a structure which the potential relaxed and DFT didn't, since DFT's forces on it were already small.", "On the potential's vacancy and saddle, r²SCAN found forces of 0.08 eV/Å (rms). Relaxing the saddle in r²SCAN moved atoms by up to 0.04 Å. That took 1 step for the saddle.", "Of 2 candidate hops, the potential has a finished band for 1. Those with no finished band include one of 6.02 Å, whose roughly relaxed middle lies at 2.90 eV.", "Joining hops into one network in all three directions takes 5.97 eV, by a calculation that rests partly on structures which only the potential relaxed. The search tries no hop longer than 6.3 Å, and the 5.97 eV hop is nearly that long, so it may have missed a lower path.", "In the supercell the potential has 1.49 eV for the saddle that limits its own easiest path, and on the same structures, with no atom moved, a second potential, PET-OMat, has 1.32 eV."]}, "run_times": {"this_property": ["The learned potential PET-MAD, relaxations and nudged elastic bands for a vacancy's hops, then single points of the smaller cell in PET-OMat (71 atoms, at least 1 path, minima and saddles relaxed again with 215 atoms): 7.1 min on 16 vCPUs (AMD EPYC).", "The learned potential PET-MAD, finite-difference Hessian to precondition DFT's steps, 2 runs (71 atoms): 71 to 73 s each on 4 vCPUs (AMD EPYC).", "r²SCAN single point, 3 runs (71 atoms, 1 k-point, charged cell): 23 to 42 s each on 4 vCPUs (Intel Xeon), summing to 89 s.", "Together these used 2.1 vCPU-hours."]}}